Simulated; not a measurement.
{"material": "amorphous SiO₂/largely crystalline HfO₂ with an oxide layer of 50% La and 50% U", "family": "dipole layers between amorphous silica and largely crystalline hafnia", "design": {"dopant": "U", "codopant": "La", "share": 50}, "added_cations_1e14_per_cm2": {"La": 3.63, "U": 3.63}, "method": "Learned potentials made this structure. NEP89 quenched the two films, and PET-MAD relaxed them, and then, with every mass set to 25 u, melted the middle of the stack at 5000 K, held it at 3200 K for 4.5 ps, cooled it to 1400 K in 9 ps and then to 100 K, and relaxed it. r²SCAN at 500 eV (PAW, Γ point, dipole correction) then relaxed it for up to 12 steps, towards 0.12 eV/Å. Atoms tagged 0 stayed where the potentials put them, and those tagged 2 moved as one body. The undoped stacks' and crystalline oxides' values were calculated beforehand in the DFT code, with the same PAW files. A threshold shift is the vacuum step of a blank, which is the same stack with a layer of HfO₂, less this stack's.", "check_against_measurements": "This method missed its check: for six elements, differences between mean shifts were 0.32 V off, where 0.25 was allowed and predicting no change gives 0.44. That supports a large change's direction, and not its size. The other quantities are unchecked. No measured shift was compared for U.", "limits": "There is no silicon channel, gate metal or fixed charge, and the layer was put at the interface by hand. The potentials have no explicit long-range electrostatics. PET-MAD's energies favour large dipoles more than r²SCAN's do, so it probably exaggerates differences between layers. The slab's free faces can set its gap. The melt's height is fixed by an assumed volume for each oxide, which the added thickness mostly repeats.", "note": "This is one small glass. Its step scatters from glass to glass by 0.6 to 1.2 V, depending on the layer, so only the mean of many is a prediction. A state's shares are as the DFT code divides it among the atoms, and another division would give other shares.", "zero_of_the_shifts": "The blank only adds HfO₂ to HfO₂, which should shift nothing, yet its vacuum step lies 0.26 ± 0.05 V from that of the stack with no layer, for an unknown cause. So the zero of these shifts is unsure by about that much, and those from the blank were mostly more negative than the measured ones.", "threshold_shift_of_all_cells_V": {"mean": -0.339, "standard_error": 0.064, "cells": 125, "mean_from_the_stack_with_no_layer": -0.081}, "r2SCAN": {"vacuum_step_hafnia_less_silica_eV": -1.495, "slab_gap_eV": 1.76, "highest_filled_state_shares": {"O": 0.95, "Si": 0.01, "Hf": 0.03, "U": 0.01, "La": 0.01}, "lowest_empty_state_shares": {"O": 0.13, "Si": 0.0, "Hf": 0.0, "U": 0.87, "La": 0.0}, "threshold_shift_V": 0.519, "largest_force_left_eV_per_angstrom": 0.12, "dopants": {"La": {"effective_coordination_number": 5.83, "oxygen_bond_angstrom": 2.431, "share_of_its_oxygens_on_Si": 0.12, "share_of_its_oxygens_on_Hf": 0.72}, "U": {"effective_coordination_number": 4.97, "oxygen_bond_angstrom": 2.049, "share_of_its_oxygens_on_Si": 0.5, "share_of_its_oxygens_on_Hf": 0.32}}, "Si_O_Si_bridges": 40, "oxygens_on_one_Si": 16, "O_O_bonds": 0}, "structure_from_the_learned_potentials": {"cell_angstrom": [10.5, 10.5, 30.0], "elements": "O O O O O O Si O Si Si Si O O O O O Si Si Si O O O O O O Si Si Si O O O Si O O O O Si O O O O Si O O O O Si Si O O Si Si O O Si O O O O O Si Si Si Si O O O Si O O O Si O O Hf O O Hf O Hf O O O Hf O Hf O O O O Hf O Hf Hf Hf Hf O O O O O O Hf O O O Hf O Hf O O O O Hf O O Hf Hf O O O Hf O O Hf O Hf O O O Hf Hf O O O Hf Hf O O O O Hf O O O O O U U U O O O La O U O O O La O La La O O O O O O O", "tags": "10111001101101000101001001100010000101111001000010001111001111100101010121112212222122111221211121121122211112112222121221122112211122122111222111111111111111111111111111", "positions_angstrom": [[8.793, 5.699, 12.246], [5.072, 6.774, 6.368], [5.832, 5.707, 9.581], [5.367, 6.866, 15.252], [2.493, 8.466, 11.054], [7.881, 7.636, 6.031], [1.552, 8.604, 6.374], [5.057, 8.089, 10.414], [4.296, 5.169, 9.612], [4.148, 9.952, 6.206], [5.012, 6.437, 13.755], [3.51, 6.038, 10.738], [2.979, 3.093, 6.276], [6.248, 7.225, 17.959], [3.766, 5.393, 8.098], [9.77, 1.144, 8.463], [4.413, 2.364, 6.507], [7.717, 6.928, 12.185], [8.202, 1.289, 8.867], [4.14, 3.648, 10.034], [1.189, 4.68, 7.857], [5.832, 3.13, 6.199], [2.504, 3.141, 14.915], [2.469, 7.542, 7.238], [9.342, 5.638, 5.31], [3.79, 7.539, 11.292], [4.952, 0.209, 16.78], [9.357, 4.074, 5.757], [6.7, 7.83, 8.223], [0.802, 9.751, 7.237], [1.23, 6.892, 9.321], [0.252, 5.694, 8.718], [4.373, 0.968, 5.659], [9.897, 6.681, 7.718], [2.63, 5.498, 5.775], [7.569, 7.339, 10.628], [3.447, 0.871, 8.66], [6.324, 6.328, 12.776], [0.606, 9.617, 9.725], [2.845, 2.612, 12.009], [7.622, 2.278, 13.487], [7.42, 2.819, 6.479], [1.883, 1.278, 8.477], [6.847, 5.041, 20.294], [0.444, 3.66, 5.669], [4.423, 2.023, 8.095], [1.805, 4.212, 6.401], [0.62, 0.262, 8.476], [9.442, 9.988, 14.924], [3.784, 10.035, 7.799], [9.432, 7.019, 6.178], [6.34, 7.835, 6.645], [9.713, 2.382, 11.736], [10.028, 5.117, 10.026], [6.279, 7.274, 9.684], [7.949, 2.777, 9.656], [8.34, 2.939, 5.071], [7.462, 1.465, 7.412], [2.734, 0.874, 18.612], [3.794, 0.945, 10.241], [4.12, 2.36, 11.018], [8.934, 8.551, 14.327], [3.201, 4.612, 15.181], [3.541, 6.37, 6.823], [8.438, 3.956, 7.155], [7.733, 0.426, 10.121], [2.795, 9.296, 5.501], [10.25, 5.798, 11.523], [5.598, 9.187, 6.081], [1.054, 3.24, 17.972], [0.24, 7.899, 5.634], [1.066, 8.155, 10.325], [7.793, 3.104, 22.911], [4.746, 9.805, 18.142], [10.386, 4.865, 18.813], [3.758, 8.358, 21.197], [7.792, 10.105, 22.912], [3.954, 1.35, 23.408], [8.932, 1.322, 17.025], [1.289, 6.599, 24.503], [7.837, 1.352, 24.868], [10.321, 6.601, 23.109], [10.32, 3.101, 23.111], [7.889, 3.197, 20.707], [2.584, 4.85, 24.879], [1.289, 3.099, 24.504], [0.834, 4.875, 12.3], [7.611, 8.388, 15.289], [3.532, 3.131, 19.168], [7.836, 4.852, 24.866], [6.544, 3.099, 24.498], [1.107, 8.408, 16.768], [9.206, 4.85, 23.396], [2.368, 3.228, 20.802], [10.374, 1.587, 18.455], [7.728, 9.936, 20.7], [0.143, 1.35, 24.924], [9.331, 6.539, 19.292], [9.047, 8.447, 21.287], [5.397, 1.349, 24.929], [7.899, 9.899, 18.746], [0.116, 10.137, 18.938], [1.29, 10.099, 24.504], [0.142, 4.851, 24.925], [2.543, 6.603, 22.922], [3.704, 4.843, 21.318], [8.071, 6.534, 20.826], [5.726, 10.288, 20.461], [4.732, 1.259, 19.531], [10.319, 10.1, 23.113], [9.074, 7.986, 17.175], [6.661, 7.951, 20.596], [5.067, 10.1, 23.116], [6.543, 6.599, 24.497], [2.584, 1.353, 24.881], [5.396, 8.349, 24.929], [0.459, 6.504, 16.058], [9.207, 1.35, 23.396], [1.309, 4.934, 20.327], [2.542, 3.104, 22.921], [7.794, 6.604, 22.911], [5.073, 8.374, 19.565], [7.964, 5.698, 14.945], [2.584, 8.352, 24.878], [3.956, 8.35, 23.407], [1.069, 6.317, 18.026], [0.088, 8.12, 18.553], [5.396, 4.85, 24.929], [7.836, 8.351, 24.866], [3.601, 0.301, 15.888], [2.614, 6.566, 20.741], [8.202, 9.924, 16.763], [0.142, 8.349, 24.926], [5.067, 3.1, 23.116], [3.92, 6.724, 19.237], [6.544, 10.099, 24.498], [9.207, 8.35, 23.396], [6.192, 2.546, 19.854], [3.577, 1.438, 21.231], [1.248, 7.972, 20.245], [5.068, 6.599, 23.114], [3.954, 4.849, 23.408], [2.542, 10.106, 22.922], [9.133, 4.78, 21.332], [10.256, 7.607, 14.495], [10.214, 3.35, 14.345], [8.277, 8.286, 12.874], [7.215, 6.553, 16.41], [1.053, 2.892, 13.046], [7.75, 2.268, 11.599], [4.239, 4.994, 13.974], [5.62, 2.267, 11.641], [9.704, 5.062, 16.812], [5.17, 4.721, 18.723], [1.151, 1.028, 13.481], [2.724, 2.213, 17.063], [1.085, 1.114, 16.642], [6.391, 10.493, 16.15], [0.103, 7.409, 11.444], [1.718, 10.235, 20.73], [0.873, 1.928, 20.37], [1.449, 9.817, 15.042], [8.338, 3.256, 15.715], [9.124, 3.18, 19.078], [3.767, 4.253, 16.675], [8.61, 1.274, 21.157], [4.045, 7.474, 12.91], [4.941, 1.746, 17.435], [6.824, 4.602, 17.037], [2.047, 5.741, 15.228]]}, "structure_after_r2SCAN": {"cell_angstrom": [10.5, 10.5, 30.0], "elements": "O O O O O O Si O Si Si Si O O O O O Si Si Si O O O O O O Si Si Si O O O Si O O O O Si O O O O Si O O O O Si Si O O Si Si O O Si O O O O O Si Si Si Si O O O Si O O O Si O O Hf O O Hf O Hf O O O Hf O Hf O O O O Hf O Hf Hf Hf Hf O O O O O O Hf O O O Hf O Hf O O O O Hf O O Hf Hf O O O Hf O O Hf O Hf O O O Hf Hf O O O Hf Hf O O O O Hf O O O O O U U U O O O La O U O O O La O La La O O O O O O O", "tags": "10111001101101000101001001100010000101111001000010001111001111100101010121112212222122111221211121121122211112112222121221122112211122122111222111111111111111111111111111", "positions_angstrom": [[8.829, 5.746, 12.264], [5.072, 6.774, 6.368], [5.858, 5.708, 9.578], [5.406, 6.972, 15.24], [2.524, 8.463, 11.017], [7.881, 7.636, 6.031], [1.552, 8.604, 6.374], [5.084, 8.082, 10.415], [4.325, 5.163, 9.604], [4.148, 9.952, 6.206], [5.064, 6.493, 13.751], [3.536, 6.024, 10.735], [2.979, 3.093, 6.276], [6.266, 7.292, 17.952], [3.766, 5.393, 8.098], [9.77, 1.144, 8.463], [4.413, 2.364, 6.507], [7.76, 6.974, 12.177], [8.202, 1.289, 8.867], [4.219, 3.637, 10.039], [1.189, 4.68, 7.857], [5.832, 3.13, 6.199], [2.533, 3.176, 14.83], [2.469, 7.542, 7.238], [9.342, 5.638, 5.31], [3.812, 7.528, 11.279], [5.018, 0.29, 16.726], [9.357, 4.074, 5.757], [6.7, 7.83, 8.223], [0.802, 9.751, 7.237], [1.238, 6.891, 9.307], [0.252, 5.694, 8.718], [4.373, 0.968, 5.659], [9.897, 6.681, 7.718], [2.63, 5.498, 5.775], [7.605, 7.361, 10.615], [3.447, 0.871, 8.66], [6.364, 6.396, 12.767], [0.618, 9.623, 9.726], [2.89, 2.639, 12.011], [7.63, 2.323, 13.492], [7.42, 2.819, 6.479], [1.883, 1.278, 8.477], [6.907, 5.113, 20.283], [0.444, 3.66, 5.669], [4.423, 2.023, 8.095], [1.805, 4.212, 6.401], [0.62, 0.262, 8.476], [9.525, 10.019, 14.879], [3.784, 10.035, 7.799], [9.432, 7.019, 6.178], [6.34, 7.835, 6.645], [9.702, 2.271, 11.765], [10.028, 5.13, 10.03], [6.305, 7.271, 9.685], [7.949, 2.734, 9.688], [8.34, 2.939, 5.071], [7.462, 1.465, 7.412], [2.786, 0.93, 18.542], [3.79, 0.94, 10.239], [4.144, 2.346, 11.016], [8.984, 8.585, 14.316], [3.255, 4.629, 15.113], [3.541, 6.37, 6.823], [8.438, 3.956, 7.155], [7.741, 0.381, 10.111], [2.795, 9.296, 5.501], [10.269, 5.812, 11.519], [5.598, 9.187, 6.081], [1.108, 3.289, 17.933], [0.24, 7.899, 5.634], [1.088, 8.154, 10.307], [7.84, 3.181, 22.874], [4.825, 9.876, 18.079], [10.416, 4.925, 18.816], [3.795, 8.431, 21.157], [7.839, 10.182, 22.875], [4.001, 1.427, 23.372], [9.016, 1.411, 16.962], [1.335, 6.676, 24.467], [7.883, 1.429, 24.832], [10.367, 6.678, 23.073], [10.366, 3.178, 23.075], [7.936, 3.273, 20.683], [2.63, 4.927, 24.843], [1.336, 3.176, 24.467], [0.846, 4.865, 12.281], [7.645, 8.469, 15.268], [3.576, 3.183, 19.13], [7.883, 4.928, 24.83], [6.59, 3.176, 24.461], [1.167, 8.413, 16.708], [9.253, 4.927, 23.359], [2.423, 3.292, 20.774], [10.408, 1.642, 18.445], [7.77, 10.017, 20.672], [0.189, 1.427, 24.887], [9.374, 6.607, 19.239], [9.097, 8.528, 21.24], [5.443, 1.426, 24.893], [7.948, 10.056, 18.71], [0.179, 10.188, 18.869], [1.336, 10.176, 24.467], [0.189, 4.928, 24.889], [2.589, 6.68, 22.886], [3.754, 4.909, 21.267], [8.127, 6.618, 20.792], [5.773, 10.353, 20.423], [4.801, 1.335, 19.502], [10.366, 10.176, 23.076], [9.091, 8.1, 17.171], [6.708, 8.027, 20.548], [5.114, 10.176, 23.08], [6.59, 6.675, 24.46], [2.63, 1.43, 24.844], [5.442, 8.425, 24.892], [0.532, 6.493, 16.018], [9.253, 1.427, 23.36], [1.366, 4.991, 20.284], [2.588, 3.181, 22.884], [7.84, 6.68, 22.874], [5.123, 8.444, 19.514], [7.98, 5.761, 14.932], [2.631, 8.429, 24.841], [4.002, 8.426, 23.37], [1.105, 6.344, 17.977], [0.142, 8.17, 18.498], [5.443, 4.926, 24.892], [7.882, 8.428, 24.829], [3.671, 0.362, 15.823], [2.661, 6.642, 20.713], [8.261, 10.029, 16.732], [0.188, 8.425, 24.889], [5.114, 3.176, 23.08], [3.955, 6.798, 19.206], [6.59, 10.175, 24.462], [9.254, 8.426, 23.359], [6.248, 2.621, 19.816], [3.63, 1.51, 21.186], [1.281, 8.019, 20.199], [5.114, 6.676, 23.078], [4.001, 4.926, 23.371], [2.588, 10.183, 22.885], [9.201, 4.856, 21.279], [10.264, 7.595, 14.49], [10.275, 3.34, 14.354], [8.324, 8.336, 12.859], [7.256, 6.645, 16.401], [1.058, 2.882, 13.0], [7.74, 2.108, 11.622], [4.35, 5.019, 13.97], [5.627, 2.179, 11.667], [9.737, 5.096, 16.781], [5.198, 4.807, 18.745], [1.179, 1.029, 13.425], [2.757, 2.272, 17.028], [1.15, 1.15, 16.597], [6.462, 10.609, 16.093], [0.142, 7.417, 11.443], [1.752, 10.277, 20.714], [0.931, 1.982, 20.324], [1.536, 9.828, 15.016], [8.346, 3.347, 15.715], [9.165, 3.235, 19.046], [3.794, 4.258, 16.619], [8.67, 1.35, 21.124], [4.058, 7.484, 12.898], [4.99, 1.817, 17.4], [6.858, 4.714, 17.034], [2.122, 5.776, 15.158]]}, "run_times": ["melt and quench of 2 cells with the learned potential PET-MAD, 64 runs (170 atoms): 2,102 to 7,234 s each on 4 vCPUs (AMD EPYC, Intel Xeon).", "r²SCAN relaxation, 128 runs (170 atoms): 391 to 4,549 s each on 16 vCPUs (AMD EPYC, Intel Xeon).", "HSE06 single point, 4 runs (170 atoms): 601 to 2,364 s each on 16 vCPUs (AMD EPYC, Intel Xeon)."]}